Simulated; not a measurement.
{"formula": "Zn2SnO4", "space_group": "P4_122", "property": "a dopant's or impurity's charge states, levels and formation energy", "of": {"defect": "Pd on Sn's site"}, "series": ["Guests on Sn's site in Zn2SnO4 (P4_122)", "Pd on Sn's site in different crystals"], "results": {"r²SCAN": {"method": {"name": "r²SCAN supercell at one k-point, searched from several starting structures in PBEsol, corrected for its size, and set against HSE06's band edges, with the energies of the states that are stable or nearly so from a larger supercell of 280 atoms", "program": "VASP 6.6.1 for the supercells and the alignment of the band edges, and our DFT code for the host's permittivities, gap in HSE06 and competing phases, with our own scripts for the search, the relaxations and the size correction", "known_error": "As it's run here, against 33 measured levels of 4d and 5d metals on a site (21 in Si or Ge), this method was 0.18 eV off on average, or 14% of the gap (35% at worst), and mostly too high, where guessing mid-gap is 26% off. Any that it didn't find in the gap (5) count as at its edge. That passed our mark. The tests of the method as it's run here weren't blind: the calculation, and our rules for which values count, were refined after results on those cases had been seen, though nothing was fitted to them. Formation energies were checked only for 8 interstitial 3d metals in Si, and were 0.43 eV (16%) from measured ones on average, and mostly too low.", "formation_energies": "They are VASP's, all raised by 0.06 eV, which is our DFT code's difference from it on single points at a charge of 0, each with its own elements. That is because VASP's PAW files here are lighter."}, "values": {"host_band_gap_in_HSE06_eV": 3.27, "stable_charges": [1, 0, -1], "transition_levels": [{"charges": "+1/0", "above_valence_band_eV": 0.88, "below_conduction_band_eV": 2.39}, {"charges": "0/-1", "above_valence_band_eV": 3.1, "below_conduction_band_eV": 0.17}], "formation_energy_with_fermi_level_at_valence_band_top_eV": {"+2": 0.34, "+1": -0.34, "0": 0.54, "-1": 3.64, "-2": 7.39}, "formation_energy_with_fermi_level_in_mid_gap_eV": 0.54, "growth_for_these_energies": {"favours_the_defect": "most", "chemical_potentials_from_elements_at_0_K_eV": {"Pd": -0.08, "Sn": -3.41}, "in_equilibrium_with": ["the phases into which the crystal would decompose, in its place", "O₂ gas at 1000 K and 1 bar", "solid PdO from the Materials Project", "solid SnO₂ from the Materials Project"]}, "unpaired_electrons": {"+1": 1, "0": 0, "-1": 1}, "capture_of_a_carrier": {"charge_before": 1, "captures": "electron", "zero_phonon_line_eV": 2.39, "relaxation_energy_eV": 0.3, "mean_phonon_energy_meV": null, "huang_rhys_factor": null, "classical_barrier_to_nonradiative_capture_eV": null, "emission_peak_if_radiative_eV": 2.09, "emission_width_at_300_K_eV": 0.29}}, "bader_charges": {"method": "Bader's partition of r²SCAN's density in our DFT code, on VASP's structures and spins, in units of e. They are usually much smaller than formal charges.", "by_the_cell's_charge": {"+1": {"guest": 1.51, "atom_that_it_replaces": 2.53, "nearest_neighbours": [{"element": "O", "count": 6, "mean_charge": -1.11, "in_the_perfect_crystal": -1.31}]}, "0": {"guest": 1.47, "atom_that_it_replaces": 2.53, "nearest_neighbours": [{"element": "O", "count": 6, "mean_charge": -1.14, "in_the_perfect_crystal": -1.31}]}, "−1": {"guest": 1.24, "atom_that_it_replaces": 2.53, "nearest_neighbours": [{"element": "O", "count": 6, "mean_charge": -1.2, "in_the_perfect_crystal": -1.31}]}}}, "second_code": {"method": "Our DFT code repeated the stable states in r²SCAN as single points on VASP's structures and spins, with its own PAW files and its own energies of the elements. It then searched each for a lower electronic state, with the spin free and the atoms held. The structures, the band edges, any change in a larger supercell and any hydrogen-like estimate are taken from the first calculation, so those aren't checked.", "levels_above_valence_band": {"(+1/0)": {"VASP_eV": 0.88, "dft_eV": 0.88, "difference_as_percent_of_the_gap": 0.1}, "(0/−1)": {"VASP_eV": 3.1, "dft_eV": 3.11, "difference_as_percent_of_the_gap": 0.3}}, "formation_energy_from_the_elements_in_mid_gap": {"VASP_eV": 3.8, "dft_eV": 3.87, "difference_as_percent": 1.6}, "search_by_charge": {"+1": "It found no state more than 0.05 eV lower.", "0": "It found no state more than 0.05 eV lower.", "−1": "It found no state more than 0.05 eV lower."}}, "g0w0": {"method": "Our DFT code ran G₀W₀ from r²SCAN, without spin–orbit coupling, on the host's own cell, with a k-mesh of 3×3×2, and on the defect's closed shells, with the supercell's 112 sites and one k-point. A closed shell's quasiparticle gives the level with the atoms held, and our own code corrects that for the cell's size, taking its charge as a point. VASP's energy of the relaxation that follows is added where an electron leaves, and subtracted where one arrives. A level that takes several electrons at once is the mean of its steps. These levels weren't converged in the cell's size or checked against measurements, and a d or f level can depend strongly on the functional from which G₀W₀ starts.", "host's_gap_eV": 3.85, "levels": {"(+1/0)": {"r²SCAN's_level_as_percent_of_HSE06's_gap": 27, "G₀W₀'s_level_above_its_valence_band_eV": 0.44, "as_percent_of_its_gap": 11, "steps": [{"from_charge": 0, "to_charge": 1, "G₀W₀'s_level_with_the_atoms_held_eV": 0.19, "r²SCAN's_relaxation_energy_eV": 0.22, "change_in_a_larger_supercell_eV": 0.03}]}, "(0/−1)": {"r²SCAN's_level_as_percent_of_HSE06's_gap": 95, "G₀W₀'s_level_above_its_valence_band_eV": 3.43, "as_percent_of_its_gap": 89, "steps": [{"from_charge": 0, "to_charge": -1, "G₀W₀'s_level_with_the_atoms_held_eV": 4.27, "r²SCAN's_relaxation_energy_eV": 0.82, "change_in_a_larger_supercell_eV": -0.01}]}}}}, "HSE06": {"method": {"name": "HSE06 supercell at one k-point, with the atoms relaxed from where r²SCAN left them after a search in PBEsol, and corrected for its size, with r²SCAN's changes of energy in a larger supercell of 280 atoms", "program": "Our DFT code, after the semilocal runs in VASP 6.6.1, with our own scripts for the search, the relaxations and the size correction", "known_error": "As it's run here, against 33 measured levels of 4d and 5d metals on a site (21 in Si or Ge), this method was 0.12 eV off on average, or 10% of the gap (32% at worst), and mostly too high, where guessing mid-gap is 26% off. Any that it didn't find in the gap (6) count as at its edge. That passed our mark. The tests of the method as it's run here weren't blind: the calculation, and our rules for which values count, were refined after results on those cases had been seen, though nothing was fitted to them."}, "values": {"host_band_gap_eV": 3.31, "stable_charges": [2, 1, 0, -1], "transition_levels": [{"charges": "+2/+1", "above_valence_band_eV": 0.19, "below_conduction_band_eV": 3.12}, {"charges": "+1/0", "above_valence_band_eV": 0.28, "below_conduction_band_eV": 3.03}, {"charges": "0/-1", "above_valence_band_eV": 2.94, "below_conduction_band_eV": 0.37}], "capture_of_a_carrier": {"charge_before": -1, "captures": "hole", "zero_phonon_line_eV": 2.94, "relaxation_energy_eV": 1.22, "mean_phonon_energy_meV": 53, "huang_rhys_factor": 23.0, "classical_barrier_to_nonradiative_capture_eV": 0.6, "emission_peak_if_radiative_eV": 1.71, "emission_width_at_300_K_eV": 0.68}, "further_charges_may_be_stable": true}}, "DD-RSH-CAM": {"method": {"name": "DD-RSH-CAM supercell at one k-point, with the atoms relaxed from where r²SCAN left them after a search in PBEsol, and corrected for its size, with r²SCAN's changes of energy in a larger supercell of 280 atoms", "program": "Our DFT code, after the semilocal runs in VASP 6.6.1, with our own scripts for the search, the relaxations and the size correction", "known_error": "As it's run here, against 31 measured levels of 4d and 5d metals on a site (21 in Si or Ge), this method was 0.17 eV off on average, or 13% of the gap (32% at worst), and mostly too high, where guessing mid-gap is 25% off. Any that it didn't find in the gap (6) count as at its edge. That passed our mark. It gave no value for 2 more. The tests of the method as it's run here weren't blind: the calculation, and our rules for which values count, were refined after results on those cases had been seen, though nothing was fitted to them."}, "values": {"host_band_gap_eV": 4.78, "stable_charges": [2, 1, 0, -1, -2], "transition_levels": [{"charges": "+2/+1", "above_valence_band_eV": 1.13, "below_conduction_band_eV": 3.64}, {"charges": "+1/0", "above_valence_band_eV": 1.47, "below_conduction_band_eV": 3.31}, {"charges": "0/-1", "above_valence_band_eV": 3.72, "below_conduction_band_eV": 1.06}, {"charges": "-1/-2", "above_valence_band_eV": 4.25, "below_conduction_band_eV": 0.53}], "capture_of_a_carrier": {"charge_before": 1, "captures": "electron", "zero_phonon_line_eV": 3.31, "relaxation_energy_eV": 1.23, "mean_phonon_energy_meV": 46, "huang_rhys_factor": 26.9, "classical_barrier_to_nonradiative_capture_eV": 0.88, "emission_peak_if_radiative_eV": 2.08, "emission_width_at_300_K_eV": 0.66}, "further_charges_may_be_stable": true}}}, "agreement": "The functionals r²SCAN, HSE06 and DD-RSH-CAM agree that this defect can turn positive (a donor level) or negative (an acceptor level), but not on its charges: in r²SCAN it is stable at a charge of +1, 0 and −1; in HSE06 at +2, +1, 0 and −1; in DD-RSH-CAM at +2, +1, 0, −1 and −2. A level counts here however deep it is, and needn't dope the crystal. Further charges may be stable in HSE06 and DD-RSH-CAM. Of the levels that can be compared, (+1/0) differs most: r²SCAN, HSE06 and DD-RSH-CAM put it 27%, 8% and 31% of the way up their gaps, and differ by 23% of the gap. These results aren't independent: the hybrids start from r²SCAN's structures and spins, or from each other's, and try no other charge, and r²SCAN takes HSE06's band edges.", "formation_energy_from_the_elements_in_mid_gap": {"about": "The guest comes from its element at 0 K, and any atom that it replaces returns to its own, so no compound limits their chemical potentials. The Fermi level is in the middle of HSE06's gap, and each method has its own lowest charge there. The elements have r²SCAN's structures and magnetic orders in each method, but for weak moments and moves worth under 0.05 eV, and any change that r²SCAN found in a larger supercell is added in each. Unless it's noted otherwise, the r²SCAN and rev-vdW-DF2 values are VASP's, shifted by our DFT code's difference from it on single points in r²SCAN. The HSE06 value comes from the same code and supercells as its levels, with no dispersion forces. The rev-vdW-DF2 value comes from single points in VASP on r²SCAN's structures and spins, at each charge within 0.5 eV of the lowest in r²SCAN. HSE06's and rev-vdW-DF2's formation energies haven't been checked against measurements. HSE06's value rests on elemental Pd, and a hybrid is poorly suited to a metal with partly filled d bands.", "r²SCAN": {"program": "VASP, shifted towards our DFT code", "charge": 0, "energy_eV": 3.87}, "HSE06": {"program": "our DFT code", "charge": 0, "energy_eV": 3.91, "by_charge_with_fermi_level_at_valence_band_top_eV": {"+2": 3.44, "+1": 3.63, "0": 3.91, "−1": 6.85}}, "rev-vdW-DF2": {"program": "VASP, shifted towards our DFT code", "charge": 0, "energy_eV": 3.57}, "agreement": {"on_the_sign": "they agree", "spread_eV": 0.34, "spread_as_percent_of_the_mean_size": 9}}, "explaining_quantities": {"about": "These are for the first supercell, and the charges that came out stable, except those whose energy is only an estimate. Each functional relaxes from the last one's structure, and stops once it's predicted to gain under 8 meV more (16 in r²SCAN, after its first step), so distances may be a few hundredths of an Å off its own minimum, or still the last one's. One k-point can split bonds that should be equal, by as much as 6% for a soft centre in a narrow gap, and so a splitting of that size doesn't show a real distortion. A guest's move off its site may be false too. Orbitals are Kohn–Sham ones at the supercell's one k-point, which misses the band edges, and count from that functional's own valence-band top with no correction for the cell's charge, so they aren't transition levels. The nearest atoms needn't all be bonded.", "host_band_edges_on_r²SCAN's_structure_with_the_mean_potentials_aligned": {"r²SCAN": {"valence_band_top_eV": 0.0, "conduction_band_bottom_eV": 2.01}, "HSE06": {"valence_band_top_eV": -0.96, "conduction_band_bottom_eV": 2.31}}, "host_static_permittivity_in_r²SCAN_principal_values": [10.9, 10.9, 10.9], "r²SCAN": {"moments_and_shares": "within VASP's atomic spheres", "nearest_atoms_of_the_replaced_atom_Å": {"O": [2.04, 2.04, 2.08, 2.08, 2.11, 2.11]}, "by_charge": {"+1": {"nearest_atoms_Å": {"O": [1.99, 1.99, 2.03, 2.03, 2.04, 2.04]}, "guest_off_its_site_Å": 0.06, "largest_move_of_a_host_atom_Å": 0.09, "the_cell's_moment_μB": 1, "moment_on_the_guest_μB": 0.09, "highest_filled_orbital": {"eV": -0.03, "percent_on_the_guest": 2}, "lowest_empty_orbital": {"eV": 0.0, "percent_on_the_guest": 12}}, "0": {"nearest_atoms_Å": {"O": [2.01, 2.01, 2.03, 2.03, 2.05, 2.05]}, "guest_off_its_site_Å": 0.06, "largest_move_of_a_host_atom_Å": 0.08, "the_cell's_moment_μB": 0, "highest_filled_orbital": {"eV": 0.04, "percent_on_the_guest": 14}, "lowest_empty_orbital": {"eV": 2.32, "percent_on_the_guest": 52}}, "-1": {"nearest_atoms_Å": {"O": [2.03, 2.03, 2.09, 2.09, 2.25, 2.25]}, "guest_off_its_site_Å": 0.03, "largest_move_of_a_host_atom_Å": 0.18, "the_cell's_moment_μB": 1, "moment_on_the_guest_μB": 0.61, "highest_filled_orbital": {"eV": 1.64, "percent_on_the_guest": 51}, "lowest_empty_orbital": {"eV": 2.69, "percent_on_the_guest": 55}}}}, "HSE06": {"moments_and_shares": "Hirshfeld's and Voronoi's, in our DFT code", "nearest_atoms_of_the_replaced_atom_Å": {"O": [2.03, 2.03, 2.07, 2.07, 2.1, 2.1]}, "by_charge": {"+2": {"nearest_atoms_Å": {"O": [1.98, 1.98, 1.99, 1.99, 1.99, 2.0]}, "guest_off_its_site_Å": 0.15, "largest_move_of_a_host_atom_Å": 0.85, "the_cell's_moment_μB": 0, "highest_filled_orbital": {"eV": -0.04, "percent_on_the_guest": 0}, "lowest_empty_orbital": {"eV": 3.05, "percent_on_the_guest": 43}}, "+1": {"nearest_atoms_Å": {"O": [1.96, 1.98, 1.98, 1.99, 2.01, 2.02]}, "guest_off_its_site_Å": 0.07, "largest_move_of_a_host_atom_Å": 0.15, "the_cell's_moment_μB": 1, "moment_on_the_guest_μB": 0.1, "highest_filled_orbital": {"eV": -0.04, "percent_on_the_guest": 0}, "lowest_empty_orbital": {"eV": 1.13, "percent_on_the_guest": 9}}, "0": {"nearest_atoms_Å": {"O": [1.98, 1.98, 2.0, 2.0, 2.02, 2.02]}, "guest_off_its_site_Å": 0.06, "largest_move_of_a_host_atom_Å": 0.09, "the_cell's_moment_μB": 0, "highest_filled_orbital": {"eV": 0.04, "percent_on_the_guest": 10}, "lowest_empty_orbital": {"eV": 3.99, "percent_on_the_guest": 38}}, "-1": {"nearest_atoms_Å": {"O": [2.01, 2.01, 2.06, 2.06, 2.23, 2.23]}, "guest_off_its_site_Å": 0.03, "largest_move_of_a_host_atom_Å": 0.17, "the_cell's_moment_μB": 1, "moment_on_the_guest_μB": 0.62, "highest_filled_orbital": {"eV": 1.74, "percent_on_the_guest": 39}, "lowest_empty_orbital": {"eV": 4.12, "percent_on_the_guest": 1}}}}, "DD-RSH-CAM": {"moments_and_shares": "Hirshfeld's and Voronoi's, in our DFT code", "nearest_atoms_of_the_replaced_atom_Å": {"O": [2.01, 2.02, 2.06, 2.06, 2.09, 2.09]}, "by_charge": {"+2": {"nearest_atoms_Å": {"O": [1.97, 1.97, 1.97, 1.97, 1.98, 1.98]}, "guest_off_its_site_Å": 0.15, "largest_move_of_a_host_atom_Å": 0.85, "the_cell's_moment_μB": 0, "highest_filled_orbital": {"eV": -0.03, "percent_on_the_guest": 0}, "lowest_empty_orbital": {"eV": 4.78, "percent_on_the_guest": 44}}, "+1": {"nearest_atoms_Å": {"O": [1.95, 1.96, 1.97, 1.97, 1.99, 2.01]}, "guest_off_its_site_Å": 0.07, "largest_move_of_a_host_atom_Å": 0.24, "the_cell's_moment_μB": 1, "moment_on_the_guest_μB": 0.04, "highest_filled_orbital": {"eV": -0.03, "percent_on_the_guest": 0}, "lowest_empty_orbital": {"eV": 3.73, "percent_on_the_guest": 4}}, "0": {"nearest_atoms_Å": {"O": [1.97, 1.97, 1.99, 1.99, 2.01, 2.01]}, "guest_off_its_site_Å": 0.06, "largest_move_of_a_host_atom_Å": 0.09, "the_cell's_moment_μB": 0, "highest_filled_orbital": {"eV": 0.01, "percent_on_the_guest": 7}, "lowest_empty_orbital": {"eV": 5.56, "percent_on_the_guest": 3}}, "-1": {"nearest_atoms_Å": {"O": [1.99, 2.0, 2.05, 2.05, 2.23, 2.23]}, "guest_off_its_site_Å": 0.03, "largest_move_of_a_host_atom_Å": 0.18, "the_cell's_moment_μB": 1, "moment_on_the_guest_μB": 0.68, "highest_filled_orbital": {"eV": 1.66, "percent_on_the_guest": 33}, "lowest_empty_orbital": {"eV": 5.62, "percent_on_the_guest": 0}}, "-2": {"nearest_atoms_Å": {"O": [2.18, 2.18, 2.21, 2.21, 2.25, 2.25]}, "guest_off_its_site_Å": 0.01, "largest_move_of_a_host_atom_Å": 0.17, "the_cell's_moment_μB": 2, "moment_on_the_guest_μB": 1.46, "highest_filled_orbital": {"eV": 1.95, "percent_on_the_guest": 34}, "lowest_empty_orbital": {"eV": 5.66, "percent_on_the_guest": 0}}}}}, "structure": {"host": {"relaxed_in": "r²SCAN", "relaxed_by": "our DFT code", "cell": {"a": 6.133, "c": 8.615}, "sites": [["Zn", "4a", 0, 0.225, 0], ["Zn", "4c", 0.2538, 0.2538, 0.375], ["Sn", "4b", 0.5, 0.2339, 0], ["O", "8d", 0.0103, 0.2554, 0.7561], ["O", "8d", 0.2574, 0.4776, 0.9901]], "starting_structure": "a calculated one from the Alexandria database"}, "defect_in_r²SCAN": {"supercell_vectors_Å": [[6.133, 6.133, -8.615], [6.133, -6.133, -8.615], [-6.133, 6.133, -8.615]], "the_16_nearest_atoms_from_the_guest_by_charge_Å": {"+1": [["O", -1.45, -1.37, -0.05], ["O", 1.45, -1.37, 0.05], ["O", 0.13, 0.06, 2.02], ["O", -0.13, 0.06, -2.02], ["O", -1.46, 1.42, -0.07], ["O", 1.46, 1.42, 0.07], ["Zn", -3.06, -0.1, 0.01], ["Zn", 3.06, -0.1, -0.01], ["Zn", -1.64, -1.5, -2.14], ["Zn", 1.65, -1.5, 2.15], ["Sn", -1.61, 1.56, -2.14], ["Sn", 1.61, 1.57, 2.14], ["Zn", -1.49, -3.03, 1.07], ["Zn", 1.49, -3.03, -1.07], ["Zn", -1.51, 0.07, 3.21], ["Zn", 1.51, 0.07, -3.21]], "0": [["O", 1.45, -1.39, 0.06], ["O", -1.45, -1.38, -0.05], ["O", -0.13, 0.06, -2.02], ["O", 0.13, 0.06, 2.03], ["O", 1.47, 1.42, 0.07], ["O", -1.47, 1.42, -0.07], ["Zn", 3.04, -0.12, -0.01], ["Zn", -3.05, -0.12, 0.01], ["Zn", -1.66, -1.49, -2.13], ["Zn", 1.65, -1.49, 2.13], ["Sn", 1.62, 1.56, 2.14], ["Sn", -1.62, 1.55, -2.14], ["Zn", 1.48, -3.02, -1.06], ["Zn", -1.48, -3.02, 1.06], ["Zn", 1.51, 0.06, -3.21], ["Zn", -1.51, 0.06, 3.21]], "-1": [["O", -1.47, -1.4, -0.08], ["O", 1.47, -1.4, 0.08], ["O", 1.49, 1.46, 0.1], ["O", -1.5, 1.46, -0.1], ["O", -0.19, 0.09, -2.24], ["O", 0.19, 0.09, 2.24], ["Zn", 3.01, -0.09, 0.0], ["Zn", -3.01, -0.09, 0.0], ["Zn", -1.62, -1.43, -2.14], ["Zn", 1.62, -1.43, 2.15], ["Sn", -1.61, 1.57, -2.16], ["Sn", 1.61, 1.57, 2.17], ["Zn", 1.47, -2.98, -1.05], ["Zn", -1.48, -2.98, 1.06], ["Zn", 1.49, 0.09, -3.23], ["Zn", -1.49, 0.09, 3.23]]}}}, "notes": {"on all the methods": ["Charges from +2 to −4 were calculated, in a supercell of 112 atoms whose images lie 12.2 Å apart. There, at one mean-value k-point, away from Γ, VASP relaxed 77 defect structures with PBEsol, and then, with r²SCAN, the best at each charge that the defect held. A relaxation stops, often at its first step in the second functional, once it is predicted to gain under 4 meV more in the first or 8 meV in the second (16 after its first step), and that gain is counted. One that runs out of steps may have up to 50 meV left. The size correction (after Kumagai and Oba) uses a static permittivity of 10.9. Of the structures in PBEsol, 32 began from random distortions, at charges of +1, 0, −1 and −2, and twelve of these came to no usable end. Where PBEsol left other forms near the best there, the lowest few were relaxed in r²SCAN too. That stage found no clearly lower state that is counted.", "Only the nearest neighbours are listed, so longer bonds may be left out.", "Every value leaves out spin–orbit coupling, which in r²SCAN hardly changes the host's gap.", "The host was relaxed with its symmetry kept. On a coarser k-mesh that both codes took, VASP's gap with the supercell's PAW files differs from our DFT code's in HSE06 by −0.052 eV (−1.6%), and in DD-RSH-CAM by −0.070 eV (−1.5%). The conduction-band bottom is set by our DFT code's gap, so depths below it from VASP's cells would change by as much against VASP's own.", "DD-RSH-CAM's share of exact exchange comes from the electronic permittivity in r²SCAN, and wasn't made self-consistent. Fitted to the screening in the random-phase approximation on r²SCAN's bands, its inverse range is 1.46 Å⁻¹.", "The search can still miss a lower structure. In 91 settled defects of a random sample, twelve further random starting structures at each charge that they held lowered the least energy at some Fermi level by over 0.1 eV in 11, in r²SCAN's first supercell. The median of those falls was 0.4 eV (17% of the gap), and the largest 1.9 eV. Counting unstable charges too, 27 of 424 states fell by over 0.1 eV. This record's values include no such further random structures.", "To scale any error here, 0.1 eV is 3.1% of this crystal's gap in HSE06. The tests and other runs of ours that the methods' notes cite mostly used earlier builds of the programs."], "on r²SCAN": ["Aligned by the mean electrostatic potential, HSE06's valence-band top lies 0.96 eV below r²SCAN's, and its conduction-band bottom 0.30 eV above r²SCAN's, whose gap is 2.01 eV with the supercell's settings. Unless it is said below, a deep level stays put while those edges move, so its depth changes by that edge's shift.", "With r²SCAN, VASP also relaxed the states that are stable or nearly so in a larger supercell, of 280 atoms whose images lie 16.2 Å apart, and corrected them likewise. That changed their energies by −0.02 eV at +1, +0.01 eV at 0 and 0.00 eV at −1. The results include those changes, while the structures and the relaxation that follows a capture are the first cell's. Any other charge takes the change of the nearest one that was repeated. Counting from the valence-band top, the first cell alone gave (+1/0) at 0.85 eV; (0/−1) at 3.11 eV.", "At a charge of −1, with one unpaired electron and 63% of the atoms' spin on one Pd, it has 6 O at 2.03 to 2.25 Å, where Sn had 6 O at 2.03 to 2.11 Å. At a charge of 0, it has 6 O at 2.01 to 2.05 Å, where Sn had 6 O at 2.03 to 2.11 Å. At a charge of +1, with one unpaired electron and 48% of the atoms' spin on one Pd and six O, it has 6 O at 1.99 to 2.04 Å, where Sn had 6 O at 2.03 to 2.11 Å.", "At a charge of +2 it or the atoms near it can rearrange, but the best such structure that was found misses being stable by 0.68 eV where it comes nearest: it has 6 O at 2.02 Å, where Sn had 6 O at 2.03 to 2.11 Å, and 2 O atoms have moved 0.8 Å off their sites, and two O have formed a bond of 1.46 Å.", "These energies put the crystal 7 meV per atom above its competing phases of other formulas, which is within the functional's error, so it is taken as level with them, which narrows the chemical potentials' range or fixes them.", "At a charge of +1 the defect can capture an electron from the conduction-band bottom, which frees 2.39 eV. The atoms then move, by 0.6 amu^½ Å in mass-weighted distance, and give 0.30 eV to phonons, so the emission peaks at 2.09 eV. Of that relaxation, 0.23 eV is the correction for the cell's size, mostly for the ions' polarisation beyond it. The motion and its forces are only those within the cell. They relax too little within the cell for the phonons' energy to be told from noise, but by a classical estimate the band is 0.29 eV wide at half its height at 300 K. As it came, that energy is 57 meV, for a Huang–Rhys factor of 5.2, which is only for information. The two states' parabolas cross 3.7 eV up, which is the classical barrier to capture without light. Any error in HSE06's gap passes into these energies. This isn't the light of a transition within Pd's own d or f shells, which wasn't calculated. With so little relaxation the barrier can't be told from noise either. In our tests of an earlier version of this method in GaN, emission peaks were 0.15 to 0.9 eV too low, or 4 to 26% of its gap.", "At a charge of 0 at least one starting structure didn't settle, or moved atoms too far out for this cell, and is left out. Where Pd has a partly filled d or f shell, its levels are less sure, since r²SCAN misplaces such a shell.", "O₂ is taken as no richer than at 1000 K and 1 bar, and all else is at 0 K. With the Fermi level less than 0.34 eV above the valence-band top its energy is below zero, so it would form until it had pushed the Fermi level back.", "At a charge of −2, where it isn't stable, the last carriers may be the band's own, which only so small a cell holds near the defect. The level (+1/0) lies inside r²SCAN's own valence band, and would leave the gap if it moved with that edge to HSE06's. The level (0/−1) lies inside r²SCAN's own conduction band, and would leave the gap if it moved with that edge to HSE06's. HSE06 often makes so wide a gap too narrow, by a few tenths of an eV or, in the widest, by over 2 eV, so levels may lie further from one edge or both than is given, and one just inside the true gap may be missed. The edges' error also passes into the formation energies of charged states, and of those with a shallow or localised carrier.", "The chemical potentials rest on energies at 0 K in r²SCAN, by our DFT code, of the elements, the host and any competing phases, each relaxed within its symmetry and searched for lower magnetic states in small cells. Those phases were picked from lists of known and predicted crystals by earlier calculations and learned potentials' estimates, so one may have been missed. Unmeasured cells that seem to be only the host with a little of the guest weren't counted."], "on HSE06": ["Our DFT code then relaxed the perfect cell and six of the defect's structures in HSE06, on the same lattice. The perfect cell's atoms moved by up to 0.02 Å, which gained 0.13 eV, and the defect's structures were given the same moves beforehand. The valence-band top and the gap of 3.31 eV are HSE06's by our DFT code for the crystal's own cell, whose atoms were relaxed likewise, but on a k-mesh and with its symmetry kept. That widened the gap by 0.04 eV.", "At each structure's end our DFT code searched for a lower electronic state, with the net spin free. The atoms were held in that search, so it can miss a state that is lower only once they have moved. For the states that count it found none more than 0.03 eV lower.", "With r²SCAN, VASP also relaxed the states that are stable or nearly so in a larger supercell, of 280 atoms whose images lie 16.2 Å apart, and corrected them likewise. That changed their energies by −0.02 eV at +1, +0.01 eV at 0 and 0.00 eV at −1. HSE06 wasn't run in that cell, and its energies at those charges are given the same changes. Any other charge takes the change of the nearest one that was repeated.", "As the Fermi level rises through the gap, the defect's charge goes from +2 to +1, then 0, then −1. (+2/+1) lies 0.19 eV above the valence-band top and 3.12 eV below the conduction-band bottom. (+1/0) lies 0.28 eV above the valence-band top and 3.03 eV below the conduction-band bottom. (0/−1) lies 2.94 eV above the valence-band top and 0.37 eV below the conduction-band bottom.", "Counting from the valence-band top, the study from r²SCAN's energies, in HSE06's gap of 3.27 eV on r²SCAN's structure, has (+1/0) at 0.88 eV; (0/−1) at 3.10 eV.", "At a charge of −1, with one unpaired electron and 62% of the atoms' spin on one Pd, it has 6 O at 2.01 to 2.23 Å, where Sn had 6 O at 2.02 to 2.10 Å. At a charge of 0, it has 6 O at 1.98 to 2.02 Å, where Sn had 6 O at 2.02 to 2.10 Å. At a charge of +1, with one unpaired electron and 68% of the atoms' spin on one O, it has 6 O at 1.96 to 2.02 Å, where Sn had 6 O at 2.02 to 2.10 Å. At a charge of +2, it has 6 O at 1.99 Å, where Sn had 6 O at 2.02 to 2.10 Å, and 2 O atoms have moved 0.9 Å off their sites, and two O have formed a bond of 1.42 Å.", "The defect's own relaxation in HSE06 gained 0.07 eV at +2, 0.22 eV at +1, 0.03 eV at 0, 0.02 eV at −1 and 0.02 eV at −2.", "At a charge of −1 the defect can capture a hole from the valence-band top, which frees 2.94 eV. The atoms then move, by 2.0 amu^½ Å in mass-weighted distance, and give 1.22 eV to phonons, so the emission peaks at 1.71 eV. Of that relaxation, 0.29 eV is the correction for the cell's size, mostly for the ions' polarisation beyond it. The motion and its forces are only those within the cell. By the forces that set off that motion, the phonons' mean energy is 53 meV, and so the Huang–Rhys factor is 23. That makes the band 0.60 eV wide at half its height in the cold, and 0.68 eV at 300 K. The two states' parabolas cross 0.60 eV up, which is the classical barrier to capture without light. Any error in HSE06's gap passes into these energies. Stiff modes rule the phonons' mean energy, so the Huang–Rhys factor is a lower bound. This isn't the light of a transition within Pd's own d or f shells, which wasn't calculated. This hybrid's light, as it's calculated here, wasn't checked against measurement.", "At a charge of 0 at least one starting structure didn't settle, or moved atoms too far out for this cell, and is left out. Where Pd has a partly filled d or f shell, its levels are less sure, since its starting structures and spins come from semilocal functionals, and a hybrid too can misplace such a shell. That near the valence-band top, and at so high a charge, (+2/+1) may not lie in the gap at all, given the error of the correction for the cell's size.", "The charge +1 is stable by only 0.05 eV, which is within this method's error, so it may not be stable at all. In the study in r²SCAN, the last hole at a charge of +2 is bound hardly more deeply, if at all, than one that traps itself in the perfect crystal, which gains 0.42 eV with its self-interaction avoided. So it may belong or pass to the host, and that charge may not be stable. HSE06 often makes so wide a gap too narrow, by a few tenths of an eV or, in the widest, by over 2 eV, so levels may lie further from one edge or both than is given, and one just inside the true gap may be missed.", "The search didn't go past a charge of +2, at which two O are bonded to each other. Such a state can often take a further hole, so a higher charge may be stable.", "The search can miss holes that are trapped on separate anions, and the hybrid was given a further start for them only where its notes say so, on one choice of atoms. So a state with several holes may lie lower than any here, by some tenths of an eV or more, which would move or add levels on the valence band's side.", "At a charge of +2, some of the holes are in a bond between the host's own O atoms. In HSE06 the lowest such bond that we found in the perfect crystal, calculated likewise, has its own level (+2/0) 0.03 eV above the valence-band top. To move two of the defect's holes into one far away would cost 0.40 eV at +2 (by that bond's energy in the first supercell)."], "on DD-RSH-CAM": ["Our DFT code then relaxed the perfect cell and six of the defect's structures in DD-RSH-CAM, on the same lattice. The perfect cell's atoms moved by up to 0.04 Å, which gained 0.55 eV, and the defect's structures were given the same moves beforehand. The valence-band top and the gap of 4.78 eV are DD-RSH-CAM's by our DFT code for the crystal's own cell, whose atoms were relaxed likewise, but on a k-mesh and with its symmetry kept. That widened the gap by 0.08 eV. DD-RSH-CAM's share of exact exchange falls from 100% at short range to 24% at long range, which is the inverse of the crystal's electronic permittivity, and is half way between at 0.3 Å.", "At each structure's end our DFT code searched for a lower electronic state, with the net spin free. The atoms were held in that search, so it can miss a state that is lower only once they have moved. For the states that count it found none more than 0.03 eV lower.", "With r²SCAN, VASP also relaxed the states that are stable or nearly so in a larger supercell, of 280 atoms whose images lie 16.2 Å apart, and corrected them likewise. That changed their energies by −0.02 eV at +1, +0.01 eV at 0 and 0.00 eV at −1. DD-RSH-CAM wasn't run in that cell, and its energies at those charges are given the same changes. Any other charge takes the change of the nearest one that was repeated.", "As the Fermi level rises through the gap, the defect's charge goes from +2 to +1, then 0, then −1, then −2. (+2/+1) lies 1.13 eV above the valence-band top and 3.64 eV below the conduction-band bottom. (+1/0) lies 1.47 eV above the valence-band top and 3.31 eV below the conduction-band bottom. (0/−1) lies 3.72 eV above the valence-band top and 1.06 eV below the conduction-band bottom. (−1/−2) lies 4.25 eV above the valence-band top and 0.53 eV below the conduction-band bottom.", "Counting from the valence-band top, the study from r²SCAN's energies, in HSE06's gap of 3.3 eV, has (+1/0) at 0.88 eV; (0/−1) at 3.10 eV. That puts (+1/0) 2.39 eV and (0/−1) 0.17 eV below HSE06's conduction-band bottom.", "At a charge of −2, with two unpaired electrons and 72% of the atoms' spin on one Pd, it has 6 O at 2.18 to 2.25 Å, where Sn had 6 O at 2.01 to 2.09 Å. At a charge of −1, with one unpaired electron and 67% of the atoms' spin on one Pd, it has 6 O at 1.99 to 2.23 Å, where Sn had 6 O at 2.01 to 2.09 Å. At a charge of 0, it has 6 O at 1.97 to 2.01 Å, where Sn had 6 O at 2.01 to 2.09 Å. At a charge of +1, with one unpaired electron and 86% of the atoms' spin on one O, it has 6 O at 1.95 to 2.01 Å, where Sn had 6 O at 2.01 to 2.09 Å. At a charge of +2, it has 6 O at 1.97 Å, where Sn had 6 O at 2.01 to 2.09 Å, and 2 O atoms have moved 0.9 Å off their sites, and two O have formed a bond of 1.40 Å.", "The defect's own relaxation in DD-RSH-CAM gained 0.12 eV at +2, 0.68 eV at +1, 0.04 eV at 0, 0.03 eV at −1 and 0.02 eV at −2.", "At a charge of +1 the defect can capture an electron from the conduction-band bottom, which frees 3.31 eV. The atoms then move, by 3.5 amu^½ Å in mass-weighted distance, and give 1.23 eV to phonons, so the emission peaks at 2.08 eV. Of that relaxation, 0.30 eV is the correction for the cell's size, mostly for the ions' polarisation beyond it. The motion and its forces are only those within the cell. By the forces that set off that motion, the phonons' mean energy is 46 meV, and so the Huang–Rhys factor is 27. That makes the band 0.56 eV wide at half its height in the cold, and 0.66 eV at 300 K. The two states' parabolas cross 0.88 eV up, which is the classical barrier to capture without light. Any error in DD-RSH-CAM's gap passes into these energies. Stiff modes rule the phonons' mean energy, so the Huang–Rhys factor is a lower bound. This isn't the light of a transition within Pd's own d or f shells, which wasn't calculated. This hybrid's light, as it's calculated here, wasn't checked against measurement.", "At a charge of 0 at least one starting structure didn't settle, or moved atoms too far out for this cell, and is left out. Where Pd has a partly filled d or f shell, its levels are less sure, since its starting structures and spins come from semilocal functionals, and a hybrid too can misplace such a shell.", "In the study in r²SCAN, the last hole at a charge of +2 is bound hardly more deeply, if at all, than one that traps itself in the perfect crystal, which gains 0.42 eV with its self-interaction avoided. So it may belong or pass to the host, and that charge may not be stable. In our tests on oxides of Zn, Cd or main-group metals, DD-RSH-CAM's gap was usually wider than the measured one, in nine of them by 0.7 eV on average. So this gap may be too wide, and levels may lie nearer one edge or both than is given.", "The search didn't go past a charge of +2, at which two O are bonded to each other. Such a state can often take a further hole, so a higher charge may be stable.", "The search can miss holes that are trapped on separate anions, and the hybrid was given a further start for them only where its notes say so, on one choice of atoms. So a state with several holes may lie lower than any here, by some tenths of an eV or more, which would move or add levels on the valence band's side.", "At a charge of +2, some of the holes are in a bond between the host's own O atoms. In DD-RSH-CAM the lowest such bond that we found in the perfect crystal, calculated likewise, has its own level (+2/0) 1.11 eV above the valence-band top. To move two of the defect's holes into one far away would cost 0.38 eV at +2 (by that bond's energy in the first supercell)."]}, "run_times": ["HSE06 single point, with a search for lower states, in our DFT code (112 atoms): 18 s on one H100.", "HSE06 relaxation, with a search for lower states, in our DFT code (112 atoms): 21 s on one H200.", "HSE06 band edges of the host in our DFT code (28 atoms): 30 s on 16 vCPUs (AMD EPYC).", "HSE06 relaxation of the host's own cell in our DFT code (28 atoms): 87 s on 8 vCPUs (AMD EPYC).", "HSE06 band edges of the host in our DFT code (28 atoms): 61 s on 8 vCPUs (AMD EPYC).", "HSE06 relaxation, with a search for lower states, in our DFT code, 6 runs (112 atoms): 534 to 2,180 s each on 16 vCPUs (AMD EPYC, Intel Xeon).", "DD-RSH-CAM single point, with a search for lower states, in our DFT code, 2 runs (112 atoms): 246 to 419 s each on 16 vCPUs (AMD EPYC).", "DD-RSH-CAM relaxation, with a search for lower states, in our DFT code, 7 runs (112 atoms): 544 to 8,202 s each on 16 vCPUs (AMD EPYC, Intel Xeon).", "DD-RSH-CAM band edges of the host in our DFT code (28 atoms): 41 s on 16 vCPUs (AMD EPYC).", "DD-RSH-CAM relaxation of the host's own cell in our DFT code (28 atoms): 169 s on 8 vCPUs (Intel Xeon).", "DD-RSH-CAM band edges of the host in our DFT code (28 atoms): 123 s on 8 vCPUs (AMD EPYC).", "HSE06 single point, with a search for lower states, in our DFT code (112 atoms): 203 s on 16 vCPUs (AMD EPYC).", "HSE06 single point of a reference in our DFT code, 2 runs (1 to 2 atoms): 21 to 22 s each on 8 vCPUs (AMD EPYC).", "r²SCAN single point, with a search for lower states, in our DFT code, 4 runs (112 atoms): 63 to 228 s each on 16 vCPUs (AMD EPYC, Intel Xeon).", "r²SCAN single point of a reference in our DFT code, 2 runs (1 to 2 atoms): 3 s each on 8 vCPUs (AMD EPYC).", "G₀W₀ of the host in our DFT code (28 atoms): 31 s on 16 vCPUs (AMD EPYC).", "G₀W₀ of a doped supercell in our DFT code (112 atoms): 329 s on 16 vCPUs (Intel Xeon)."]}